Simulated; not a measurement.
{"formula": "Li2AlH5", "space_group": "Cmcm", "property": "orbital make-up of the electronic states", "method": {"name": "r²SCAN, with Löwdin's projections of the states", "program": "our DFT code", "known_error": "In our tests on 61 crystals, our DFT code and VASP agreed within 0.05 eV on a centre and 1 point on a share nine times in ten, but another choice of orbitals often changes a share by 10 to 60% of itself, and typically moves a centre by 0.1 eV, or by 0.3 for an early metal's d and 0.7 for a metal's p."}, "notes": ["Our DFT code projects the states on free atoms' orbitals, made orthogonal by Löwdin's method, and our own script averages over energy, so counts and shares are approximate.", "A shell's centre is the mean energy of the middle 80% of its filled states, over all its element's atoms, and its marks are the means around their 10% and 90% points. Its count includes its share of the bonds, so a formally empty shell has one too.", "Energies are from the valence-band top, and states are counted down to −12 eV, or −17 for Al 3p. A shell may have gaps between its marks, so its centre is a mean and needn't be a level. Weight in a distant band can pull a mark far out, and the centre too.", "The shares of the highest filled and the lowest empty state are means over any states that are degenerate with them. Those within 0.3 eV can differ, since a flatter band nearby can outweigh that state.", "The remaining notes are on the crystal's structure and ground state.", "The gap in r²SCAN is typically 20 to 30% too narrow, by our tests."], "caution": "Some of these results are doubtful; see the notes after them.", "values": {"filled_shells": {"Al 3p": {"electrons_per_atom": 2.0, "centre_eV": -3.32, "lower_mark_eV": -4.8, "upper_mark_eV": -2.1}, "H 1s": {"electrons_per_atom": 1.4, "centre_eV": -2.69, "lower_mark_eV": -6.3, "upper_mark_eV": -0.6}}, "shares_within_0.3_eV_of_the_valence_band_top_percent": {"H 1s": 94, "Al 3p": 2, "the rest": 4}, "shares_within_0.3_eV_of_the_conduction_band_bottom_percent": {"Al 3p": 16, "H 1s": 10, "the rest": 74}, "shares_of_the_highest_filled_state_percent": {"H 1s": 95, "Al 3p": 1, "the rest": 4}, "shares_of_the_lowest_empty_state_percent": {"Al 3p": 16, "H 1s": 7, "the rest": 76}}, "structure": {"cell": {"a": 3.479, "b": 9.494, "c": 9.107}, "sites": [["Li", "8f", 0, 0.1362, 0.0622], ["Al", "4c", 0, 0.8271, 0.25], ["H", "4c", 0, 0.3048, 0.25], ["H", "8f", 0, 0.0503, 0.6181], ["H", "8f", 0, 0.2993, 0.6086]], "relaxed_in": "r²SCAN", "starting_structure": "a calculated one, made by putting other elements into a structure from the Materials Project or the Crystallography Open Database and relaxing it with the learned potential PET-OMat"}, "ground_state": {"method": "r²SCAN", "program": "our DFT code", "energy_above_hull_meV_per_atom": 20, "magnetic_order": "none"}, "notes_on_the_results": {"notes": ["The rest of the states lies in shells that aren't named, such as most elements' outer s, or in no orbital, as between the atoms. At the conduction-band bottom it is so large that the named shells are a poor description. Most metals' empty p shells aren't projected on, so their neighbours' counts and shares take in part of that weight."]}, "run_times": {"this_property": ["Our DFT code, r²SCAN single point with density of states (16 atoms, 192 k-points, 1,734-point k-mesh for the density of states): 17 s on 16 vCPUs (Intel Xeon)."]}}